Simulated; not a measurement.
{"material": "amorphous Sn₇₁Zn₂₉ oxide", "family": "amorphous oxide semiconductors", "design": {"base": "Sn", "second": "Zn", "second_percent": 29, "third": null, "third_percent": 0, "fourth": null, "fourth_percent": 0}, "nominal_atomic_percent": {"O": 63.1, "Sn": 26.2, "Zn": 10.7}, "method": "One cell of this glass, which learned potentials quenched from the melt and DFT then relaxed. One cell's values scatter about the glass's. Springs kept the hot anions from pairing. So fast a quench leaves more disorder than a real glass has, and the composition may really crystallise or unmix. VASP then calculated the cells in r²SCAN+rVV10 at one k-point, without spin. A cell counts as relaxed if no force is over 0.15 eV/Å. A learned potential proposes how the ions follow a strain or a field, and directions in which it slides are pinned. That can leave one cell's modulus a fifth too high. The moduli are Voigt's averages, an upper bound. Neighbours are counted within 1.32 times the cation's usual distance to its three nearest anions, and their means are over the cations. The mean bond length averages each kind of bond's median. The formation energy is from the elements' crystals and molecules, whose runs had their own cutoff and k-meshes, with no correction. The electrons' responses are plain r²SCAN's. ε∞ is from our DFT code, by perturbation theory on a 3×3×3 mesh, with the cells as VASP had relaxed them. The ions' part of κ is VASP's, with Born charges from a finite field at one k-point. The spectrum is VASP's, of independent electrons on a 3×3×3 mesh, with the empty bands raised by HSE06's shift. Tauc's line is fitted where α is 30,000 to 200,000 per cm, and no gap is given where it ends well below the cells' lowest transitions. The index is at 633 nm, from our DFT code's ε∞, with that spectrum's dispersion.", "check_against_measurements": {"summary": "Against measurements on dense films and bulk glasses of oxides and oxynitrides, this method's mean error, and its root-mean-square error in a change, were: density 1% low and 5% (45 cases); Young's modulus 18% low and 21% (29 cases); index 1% high and 3% (34 cases); dielectric constant κ 3% low and 37% (76 cases); Tauc gap 13% low and 23% (31 cases, and 1 with no value). Over amorphous materials of all sorts, they were 1% high and 2% for 50 bond lengths, and 1% high and 13% for 53 coordination numbers. No formation energy or thermal conductivity was compared. Those cases had ε∞ from VASP's finite field at one k-point, so the index and κ with our DFT code's ε∞ haven't been compared with measurements.", "properties": {"density": {"bar": "met", "least_change_taken_as_resolved": "12%"}, "Young's modulus": {"bar": "missed, with an error in a change of 21% (23% among films), against a bar of 11% and 64% for predicting no change", "least_change_taken_as_resolved": "26%"}, "refractive index": {"bar": "missed, with an error in a change of 4.1% among films, against a bar of 3.5% and 19% for predicting no change", "least_change_taken_as_resolved": "7%"}, "dielectric constant κ": {"bar": "missed, with an error in a change of 37% (45% among films), against a bar of 15% and 90% for predicting no change", "least_change_taken_as_resolved": "57%"}, "mean bond length": {"bar": "missed, with an error in a change of 2.7% among films, against a bar of 2% and 22% for predicting no change", "least_change_taken_as_resolved": "4%"}, "mean coordination number": {"bar": "missed, with an error in a change of 13% (15% among films), against a bar of 10% and 69% for predicting no change", "least_change_taken_as_resolved": "17%"}}}, "atoms_in_the_cell": {"O": 63, "Sn": 26, "Zn": 11}, "density_g_per_cm3": 6.335, "youngs_modulus_gpa": 135.484, "mean_coordination": 5.486, "mean_bond_length_angstrom": 2.049, "formation_energy_ev_per_atom": -1.731, "static_dielectric_constant": 14.504, "refractive_index": 2.112, "bulk_modulus_gpa": 126.87, "shear_modulus_gpa": 51.241, "electronic_dielectric_constant": 4.235, "hse06_gap_between_levels_at_gamma_ev": 2.399, "failures": [], "structure_from_the_learned_potential": {"cubic_cell_side_angstrom": 10.82, "positions_angstrom": {"O": [[3.853, 5.816, 0.834], [2.211, 4.6, 4.239], [0.325, 3.465, 9.774], [9.891, 8.886, 0.948], [0.213, 2.988, 6.976], [5.484, 1.534, 9.484], [8.223, 2.44, 5.687], [9.398, 3.436, 0.871], [6.53, 3.774, 0.269], [2.764, 1.633, 8.214], [4.498, 0.044, 6.93], [10.505, 7.655, 4.201], [3.422, 3.873, 9.77], [8.394, 0.695, 10.377], [8.022, 8.49, 9.789], [4.271, 7.052, 8.985], [9.026, 5.952, 10.312], [10.789, 8.007, 9.336], [6.465, 2.749, 3.425], [0.212, 1.047, 0.711], [2.865, 0.724, 2.798], [7.83, 9.909, 4.797], [2.117, 7.091, 2.842], [2.533, 9.299, 4.61], [3.282, 0.982, 10.759], [7.478, 9.859, 1.489], [10.074, 6.437, 1.839], [7.153, 6.325, 8.337], [1.26, 6.403, 0.176], [5.677, 8.271, 4.886], [1.954, 9.11, 0.31], [1.887, 5.514, 8.347], [10.344, 10.643, 5.034], [10.43, 0.224, 8.701], [7.655, 4.887, 5.974], [7.251, 0.166, 7.508], [5.337, 9.685, 9.883], [2.729, 9.478, 8.382], [7.925, 4.864, 2.942], [8.723, 1.419, 2.517], [6.518, 6.872, 0.291], [5.715, 1.401, 1.337], [2.083, 1.396, 5.501], [8.288, 7.181, 5.317], [0.474, 8.657, 6.595], [0.696, 9.98, 2.521], [4.401, 2.685, 4.723], [7.783, 7.555, 2.769], [5.543, 0.005, 4.13], [5.292, 5.274, 5.797], [3.116, 7.118, 5.775], [3.923, 3.248, 1.945], [2.694, 3.675, 6.578], [0.296, 1.963, 3.773], [9.939, 5.612, 7.571], [4.446, 6.003, 3.357], [8.382, 3.201, 8.548], [8.712, 8.721, 7.361], [4.925, 8.568, 2.325], [5.595, 2.735, 6.975], [10.221, 4.562, 4.89], [5.784, 8.338, 7.32], [1.153, 4.154, 1.665]], "Sn": [[3.993, 0.145, 9.02], [0.75, 9.493, 8.372], [9.248, 3.954, 6.745], [1.968, 0.077, 1.107], [6.61, 6.66, 6.283], [7.671, 3.187, 1.896], [1.062, 3.253, 5.129], [9.223, 7.128, 8.519], [1.376, 0.071, 4.213], [9.207, 6.076, 3.812], [1.774, 3.497, 8.397], [9.322, 10.803, 1.217], [4.668, 2.756, 0.103], [3.788, 1.918, 6.469], [2.862, 5.007, 2.405], [6.368, 3.512, 5.286], [10.662, 4.963, 0.329], [6.079, 7.87, 9.373], [0.826, 7.959, 1.545], [8.375, 7.538, 0.844], [2.948, 5.919, 9.926], [9.503, 8.883, 5.533], [3.814, 7.901, 3.894], [6.18, 10.078, 6.104], [6.63, 9.231, 3.213], [4.722, 1.612, 3.077]], "Zn": [[9.107, 1.245, 4.491], [8.592, 10.245, 8.692], [6.916, 1.949, 8.13], [0.054, 2.578, 1.986], [3.626, 8.03, 7.389], [6.478, 0.124, 0.069], [7.563, 4.66, 9.651], [1.347, 7.661, 5.192], [3.43, 5.21, 5.664], [9.819, 2.004, 9.625], [5.391, 6.613, 1.772]]}}, "structure_relaxed_by_dft": {"cubic_cell_side_angstrom": 10.806, "positions_angstrom": {"O": [[3.897, 5.764, 0.805], [2.196, 4.572, 4.193], [0.322, 3.454, 9.751], [9.835, 8.938, 1.057], [0.211, 2.951, 6.957], [5.466, 1.535, 9.46], [8.206, 2.417, 5.667], [9.38, 3.443, 0.858], [6.501, 3.785, 0.262], [2.746, 1.626, 8.192], [4.535, 0.077, 6.919], [10.565, 7.602, 4.309], [3.421, 3.844, 9.727], [8.328, 0.745, 10.336], [7.989, 8.501, 9.795], [4.27, 7.032, 8.964], [8.992, 5.922, 10.299], [10.654, 7.918, 9.457], [6.44, 2.819, 3.402], [0.169, 1.04, 0.783], [2.891, 0.719, 2.773], [7.846, 9.905, 4.798], [2.159, 7.114, 2.714], [2.564, 9.285, 4.727], [3.273, 0.983, 10.725], [7.403, 9.889, 1.488], [10.083, 6.467, 1.821], [7.126, 6.298, 8.322], [1.307, 6.389, 0.158], [5.664, 8.264, 4.884], [1.719, 9.234, 0.022], [1.852, 5.506, 8.342], [10.362, 10.554, 4.917], [10.439, 0.168, 8.782], [7.672, 4.891, 5.942], [7.278, 0.175, 7.494], [5.294, 9.662, 9.874], [2.763, 9.463, 8.3], [7.966, 4.897, 2.908], [8.686, 1.451, 2.526], [6.51, 6.854, 0.293], [5.701, 1.412, 1.333], [2.118, 1.395, 5.47], [8.272, 7.186, 5.271], [0.419, 8.677, 6.793], [0.949, 9.821, 2.489], [4.408, 2.704, 4.725], [7.761, 7.57, 2.755], [5.56, 0.042, 4.136], [5.298, 5.269, 5.82], [3.121, 7.067, 5.769], [3.889, 3.242, 1.931], [2.687, 3.685, 6.562], [0.309, 1.92, 3.767], [9.937, 5.602, 7.511], [4.432, 5.991, 3.367], [8.385, 3.2, 8.526], [8.602, 8.659, 7.344], [4.885, 8.575, 2.335], [5.6, 2.749, 6.981], [10.219, 4.517, 4.862], [5.776, 8.341, 7.32], [1.134, 4.161, 1.646]], "Sn": [[3.986, 0.143, 8.979], [0.815, 9.4, 8.665], [9.242, 3.924, 6.719], [1.949, 0.114, 1.073], [6.614, 6.667, 6.263], [7.656, 3.221, 1.883], [1.071, 3.224, 5.111], [9.175, 7.08, 8.489], [1.434, 0.04, 4.198], [9.249, 6.075, 3.822], [1.762, 3.485, 8.368], [9.211, 0.036, 1.186], [4.658, 2.755, 0.101], [3.796, 1.935, 6.466], [2.848, 5.021, 2.369], [6.371, 3.517, 5.288], [10.649, 4.966, 0.301], [6.063, 7.86, 9.373], [0.826, 7.967, 1.456], [8.366, 7.535, 0.841], [2.98, 5.87, 9.887], [9.513, 8.859, 5.576], [3.768, 7.887, 3.891], [6.198, 10.068, 6.104], [6.608, 9.226, 3.218], [4.719, 1.635, 3.073]], "Zn": [[9.086, 1.191, 4.496], [8.6, 10.206, 8.677], [6.921, 1.945, 8.135], [0.015, 2.605, 2.02], [3.67, 8.016, 7.345], [6.422, 0.131, 0.041], [7.536, 4.644, 9.631], [1.346, 7.692, 5.429], [3.449, 5.171, 5.579], [9.809, 1.987, 9.593], [5.386, 6.617, 1.781]]}}, "run_times": ["r²SCAN response to a field in our DFT code, 4 runs (98 to 100 atoms): 26 to 36 s each on one H100."]}